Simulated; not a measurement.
{"series": "Loss of an alkene from X in ZrX4, in the gas", "what_changes": "the ligand X", "about": "These values are gathered from the members' own records, and the series may have further members that aren't given here. A pair of members is compared in the methods that have both. The methods disagree on it if two put it in opposite orders, each by more than any stated margin, and it's otherwise too close to tell if one is within that margin. Signs are counted likewise. A percentage is null where the mean size is within the margin. Agreement between methods doesn't show that they're right.", "quantities": [{"quantity": "the reaction's enthalpy at 298 K, in kJ/mol", "methods_and_checks": ["Single points, in Gaussian bases, on PBE0-D3(BJ) structures, with shared vibrational and spin–orbit terms. CCSD(T) is in a triple-zeta basis, with MP2's correction to quadruple zeta. A member may never have been made. The check that follows covers only the members that are marked as within it. On 16 measured enthalpies of reductive elimination (of H2, CH4, SiH4 or a halogen, mostly from groups 13 and 14), ωB97M-V is off by a mean of 11 kJ/mol (3.7%), and passes the marks that were set beforehand."], "members": [{"member": "Zr(NHtBu)4 (X = NHtBu, tert-butylamido)", "ωB97M-V": 68.0, "PBE0-D3(BJ)": 73.7, "r²SCAN-D4": 65.4, "ωB97M(2)": 71.2}, {"member": "Zr(NEtMe)4 (X = NEtMe, ethylmethylamido)", "ωB97M-V": 76.7, "PBE0-D3(BJ)": 92.2, "r²SCAN-D4": 81.3, "ωB97M(2)": 80.0}, {"member": "Zr(NEt2)4 (X = NEt2, diethylamido)", "ωB97M-V": 72.6, "PBE0-D3(BJ)": 87.8, "r²SCAN-D4": 75.2, "ωB97M(2)": 75.6}, {"member": "Zr(NiPr2)4 (X = NiPr2, diisopropylamido)", "ωB97M-V": 32.4, "PBE0-D3(BJ)": 36.3, "r²SCAN-D4": 21.7, "ωB97M(2)": 32.0}, {"member": "Zr(OEt)4 (X = OEt, ethoxo)", "ωB97M-V": 61.7, "PBE0-D3(BJ)": 77.1, "r²SCAN-D4": 69.9, "ωB97M(2)": 65.0, "CCSD(T)": 60.3}, {"member": "Zr(OiPr)4 (X = OiPr, isopropoxo)", "note": "In PBE0-D3(BJ), Zr(OH)(OiPr)3 keeps 2 stray imaginary modes, of up to 65i cm⁻¹, which pushing the atoms that way didn't remove.", "ωB97M-V": 67.3, "PBE0-D3(BJ)": 78.2, "r²SCAN-D4": 73.4, "ωB97M(2)": 71.8}, {"member": "Zr(OtBu)4 (X = OtBu, tert-butoxo)", "ωB97M-V": 73.6, "PBE0-D3(BJ)": 79.9, "r²SCAN-D4": 76.2, "ωB97M(2)": 78.4}], "agreement": {"margin": 4.0, "all methods": {"on_each_member's_sign": {"agree": 7, "disagree": 0}, "on_each_pair's_order": {"agree": 13, "disagree": 1, "too_close_to_tell": 7}}, "PBE0-D3(BJ) against ωB97M-V": {"on_each_member's_sign": {"agree": 7, "disagree": 0}, "on_each_pair's_order": {"agree": 14, "disagree": 0, "too_close_to_tell": 7}, "mean_difference": 10.4, "mean_absolute_difference_as_percent_of_the_mean_size": 16.1, "mean_absolute_difference_in_changes_between_members_as_percent_of_their_mean_size": 39.0}, "r²SCAN-D4 against ωB97M-V": {"on_each_member's_sign": {"agree": 7, "disagree": 0}, "on_each_pair's_order": {"agree": 14, "disagree": 1, "too_close_to_tell": 6}, "mean_difference": 1.54, "mean_absolute_difference_as_percent_of_the_mean_size": 8.3, "mean_absolute_difference_in_changes_between_members_as_percent_of_their_mean_size": 47.0}, "ωB97M(2) against ωB97M-V": {"on_each_member's_sign": {"agree": 7, "disagree": 0}, "on_each_pair's_order": {"agree": 17, "disagree": 0, "too_close_to_tell": 4}, "mean_difference": 3.1, "mean_absolute_difference_as_percent_of_the_mean_size": 5.0, "mean_absolute_difference_in_changes_between_members_as_percent_of_their_mean_size": 11.5}}}, {"quantity": "the saddle point's enthalpy over the separate reactants at 298 K, in kJ/mol", "methods_and_checks": ["Single points, in Gaussian bases, on PBE0-D3(BJ) structures, with shared vibrational and spin–orbit terms. CCSD(T) is in a triple-zeta basis, with MP2's correction to quadruple zeta. A member may never have been made. The check that follows covers only the members that are marked as within it. A check on 9 measured activation energies (of β-hydride elimination from alkyls of B, Al and Ga, and of the decay of SiH4, Si2H6 and GeH4) missed its marks, as only 5 gave a saddle in PBE0. With ωB97M-V added for such saddles, 9 of the same cases give one, and ωB97M-V is off by a mean of 10 kJ/mol (6.3%), and most on Si2H6, whose saddle lies under its products. Its changes between like molecules are 83% off, and too few are clear for a verdict."], "members": [{"member": "Zr(NHtBu)4 (X = NHtBu, tert-butylamido)", "ωB97M-V": 279.9, "PBE0-D3(BJ)": 267.1, "r²SCAN-D4": 262.0, "ωB97M(2)": 280.6}, {"member": "Zr(NEtMe)4 (X = NEtMe, ethylmethylamido)", "ωB97M-V": 265.1, "PBE0-D3(BJ)": 259.2, "r²SCAN-D4": 255.4, "ωB97M(2)": 265.6}, {"member": "Zr(NEt2)4 (X = NEt2, diethylamido)", "ωB97M-V": 259.9, "PBE0-D3(BJ)": 254.0, "r²SCAN-D4": 249.3, "ωB97M(2)": 262.1}, {"member": "Zr(NiPr2)4 (X = NiPr2, diisopropylamido)", "ωB97M-V": 269.9, "PBE0-D3(BJ)": 260.4, "r²SCAN-D4": 257.3, "ωB97M(2)": 271.7}, {"member": "Zr(OEt)4 (X = OEt, ethoxo)", "ωB97M-V": 276.9, "PBE0-D3(BJ)": 272.9, "r²SCAN-D4": 257.5, "ωB97M(2)": 276.5, "CCSD(T)": 279.5}, {"member": "Zr(OiPr)4 (X = OiPr, isopropoxo)", "note": "In PBE0-D3(BJ), Zr(OH)(OiPr)3 keeps 2 stray imaginary modes, of up to 65i cm⁻¹, which pushing the atoms that way didn't remove.", "ωB97M-V": 268.8, "PBE0-D3(BJ)": 262.8, "r²SCAN-D4": 245.0, "ωB97M(2)": 268.2}, {"member": "Zr(OtBu)4 (X = OtBu, tert-butoxo)", "ωB97M-V": 251.7, "PBE0-D3(BJ)": 245.9, "r²SCAN-D4": 226.4, "ωB97M(2)": 252.7}], "agreement": {"margin": 4.0, "all methods": {"on_each_member's_sign": {"agree": 7, "disagree": 0}, "on_each_pair's_order": {"agree": 13, "disagree": 2, "too_close_to_tell": 6}}, "PBE0-D3(BJ) against ωB97M-V": {"on_each_member's_sign": {"agree": 7, "disagree": 0}, "on_each_pair's_order": {"agree": 17, "disagree": 0, "too_close_to_tell": 4}, "mean_difference": -7.13, "mean_absolute_difference_as_percent_of_the_mean_size": 2.7, "mean_absolute_difference_in_changes_between_members_as_percent_of_their_mean_size": 27.5}, "r²SCAN-D4 against ωB97M-V": {"on_each_member's_sign": {"agree": 7, "disagree": 0}, "on_each_pair's_order": {"agree": 14, "disagree": 1, "too_close_to_tell": 6}, "mean_difference": -17.0, "mean_absolute_difference_as_percent_of_the_mean_size": 6.4, "mean_absolute_difference_in_changes_between_members_as_percent_of_their_mean_size": 64.8}, "ωB97M(2) against ωB97M-V": {"on_each_member's_sign": {"agree": 7, "disagree": 0}, "on_each_pair's_order": {"agree": 17, "disagree": 0, "too_close_to_tell": 4}, "mean_difference": 0.743, "mean_absolute_difference_as_percent_of_the_mean_size": 0.4, "mean_absolute_difference_in_changes_between_members_as_percent_of_their_mean_size": 10.8}}}]}